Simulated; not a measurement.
{"formula": "Sr7Hf(BO3)6", "space_group": "R-3", "property": "point defect", "of": {"defect": "Li on Sr's site", "site": ["Sr", "18f", 0.0406, 0.4628, 0.316]}, "method": {"name": "DD-RSH-CAM supercell at one k-point, with the atoms held where r²SCAN left them after a search in PBEsol, and corrected for its size", "program": "VASP 6.6.1, with our DFT code for the band gap and the permittivities, and pydefect 0.10.1 for the correction", "known_error": "Four deep acceptors' levels were 0.4 to 1.2 eV deeper than measured."}, "notes": ["VASP then ran DD-RSH-CAM on three of the defect's structures and on the perfect cell, with the atoms held. Those are the states that were stable in r²SCAN or might become so, and the hybrid hasn't tested any other charge. The valence-band top is the perfect cell's highest level, moved by r²SCAN's step from its k-point to the true top, and the gap of 8.3 eV is DD-RSH-CAM's by our DFT code. These values leave out spin–orbit coupling, which hardly changes the ground state's gap. DD-RSH-CAM's share of exact exchange falls from 100% at short range to 34% at long range, which is the inverse of the crystal's electronic permittivity, and is half way between at 0.3 Å. Where a band edge is made of d levels whose shell isn't full, DD-RSH-CAM's gap can be far too wide: by 1 to 3 eV in the monoxides from MnO to NiO (Liu et al., 2020, J. Phys.: Condens. Matter 32, 015502). In our tests it is 0.7 eV too wide in TiO₂, whose shell is empty, and in LiCoO₂, whose cobalt has no moment, it is 6.5 eV where HSE06 gives 4.2.", "Only the nearest neighbours are listed, so longer bonds may be left out.", "The remaining notes are on the crystal's structure and ground state.", "The gap in r²SCAN is typically 20 to 30% too narrow, by our tests."], "caution": "Some of these results are doubtful; see the notes after them.", "structure": {"cell": {"a": 12.497, "c": 9.413}, "sites": [["Sr", "3a", 0, 0, 0], ["Sr", "18f", 0.0406, 0.4628, 0.316], ["Hf", "3b", 0, 0, 0.5], ["B", "18f", 0.0553, 0.1988, 0.2429], ["O", "18f", 0.0067, 0.7428, 0.7992], ["O", "18f", 0.0399, 0.1561, 0.3844], ["O", "18f", 0.0475, 0.8669, 0.1581]], "relaxed_in": "r²SCAN", "starting_structure": "a calculated one from the Materials Cloud three-dimensional crystals database, as copied in the data set Massive Atomic Diversity"}, "values": {"host_band_gap_eV": 8.28, "stable_charges": [0, -1], "further_charges_may_be_stable": true, "transition_levels": [{"charges": "0/-1", "above_valence_band_eV": 2.54, "below_conduction_band_eV": 5.75}]}, "ground_state": {"method": "r²SCAN", "program": "our DFT code", "energy_above_hull_meV_per_atom": 0, "magnetic_order": "none"}, "notes_on_the_results": {"notes": ["Charges from +3 to −1 were calculated, in a supercell of 64 atoms whose images lie 9.6 Å apart. There, at one mean-value k-point, away from Γ, VASP relaxed 16 defect structures with PBEsol, and then, with r²SCAN, the best at each charge that the defect held. A relaxation stops, often at its first step in the second functional, once it is predicted to gain under 4 meV more in the first or 8 meV in the second, and that gain is counted. One that runs out of steps may have up to 50 meV left. The size correction (after Kumagai and Oba) uses a static permittivity of 10.5 to 11.1 by axis. Of two sites it is on the one that is lowest at a charge of −1, by 0.42 eV in PBEsol. Its other charges were started only there, and on another site its levels may differ.", "As the Fermi level rises through the gap, the defect's charge goes from 0 to −1. (0/−1) lies 2.54 eV above the valence-band top and 5.75 eV below the conduction-band bottom. No positive state was found to be stable in the gap (but no starting structure put a second hole into the first one's distortion).", "Counting from the valence-band top, the study from r²SCAN's energies, in HSE06's gap of 6.1 eV, has (0/−1) at 1.76 eV. That puts (0/−1) 4.37 eV below HSE06's conduction-band bottom. That study's energy at a charge of 0 isn't plain r²SCAN's, whose self-interaction tends to spread a carrier. The trapped hole's energy is taken from its orbital, as calculated in the same structure without that carrier.", "At a charge of −1, it has 3 O at 1.93 to 2.00 Å, where Sr had 8 O at 2.48 to 2.92 Å and 1 B at 2.99 Å (of which 1 B is now 4.00 Å away and 5 O are now 3.14 to 3.87 Å away), and lies 1.0 Å off the site. At a charge of 0, with one unpaired electron and 93% of the atoms' spin on two O, it has 3 O at 1.90 to 1.99 Å, where Sr had 8 O at 2.48 to 2.92 Å and 1 B at 2.99 Å (of which 1 B is now 4.07 Å away and 5 O are now 3.24 to 3.92 Å away), and lies 1.1 Å off the site.", "At a charge of 0, DD-RSH-CAM leaves a force of 1.4 eV/Å, net of any in the perfect cell, on an atom, so that state might gain up to some tenths of an eV by relaxing. With self-interaction taken out, the study in r²SCAN traps a hole 1.76 eV from the valence-band top, at a charge of 0. Methods can differ by half an eV or more on such a carrier, even on one structure."]}, "run_times": {"this_property": ["Our DFT code, r²SCAN DFPT permittivity and Born charges with their ground state (32 atoms, 3×3×3 k-mesh, further k-points of its own for the field's response): 23 s on 16 vCPUs (AMD EPYC).", "Our DFT code, RPA@r²SCAN dielectric matrix at one q-point with its ground state (32 atoms, 1 k-point, 1,770 empty bands, 150 eV screening cutoff): 39 s on 16 vCPUs (AMD EPYC).", "Our DFT code, DD-RSH-CAM single point (32 atoms, 3×3×3 k-mesh): 99 s on 16 vCPUs (AMD EPYC).", "Our DFT code, DD-RSH-CAM's screened stand-in single point with band energies (32 atoms, 3×3×3 k-mesh, bands at 1 k-point): 2.1 min on 16 vCPUs (AMD EPYC).", "Our DFT code, HSE06 single point with band energies (32 atoms, 3×3×3 k-mesh, bands at 1 k-point): 1.9 min on 16 vCPUs (AMD EPYC).", "Our DFT code, r²SCAN single point with band energies (32 atoms, 54 k-points, bands at 4 k-points): 10 s on 16 vCPUs (AMD EPYC).", "Our DFT code, r²SCAN DFPT Γ-point phonons, permittivity and Born charges with their ground state (32 atoms, 3×3×3 k-mesh, further k-points of its own for the field's response): 76 s on 16 vCPUs (AMD EPYC).", "pydefect, finite-size charge corrections, 29 runs: 2 to 4 s each on 4 vCPUs (AMD EPYC), summing to 73 s.", "Its runs, timed or not, include those on the perfect crystal, and the semilocal search for the defect's structures."]}}